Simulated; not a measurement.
{"formula": "Sc4SeS5", "space_group": "C2/m", "property": "Seebeck coefficient against doping and temperature", "of": {"carriers": "holes"}, "method": {"name": "Boltzmann equation at a constant relaxation time, on HSE06's bands with spin–orbit coupling, as our own script fitted them to its levels and r²SCAN's", "program": "The DFT code and BoltzTraP2 26.3.1", "known_error": "In our tests on 16 doped crystals with gaps under 1 eV in r²SCAN, it missed 66 measured coefficients by 20 μV/K in the median, and nine in ten by under 70."}, "notes": ["BoltzTraP2 interpolated the bands from 266 k-points that symmetry leaves distinct, and misses further points near the edges by about 1 meV.", "Each mass is that of one parabolic band with as many holes and the same conductivity or Seebeck coefficient. Those are of the holes alone, and count the undoped crystal's own among them.", "The values without an axis are for grains of all orientations side by side. In so low a symmetry the axes are the conductivity's principal ones, which are found anew at each doping and temperature.", "While one sign of carrier conducts, the coefficient depends on how the relaxation time changes with energy, and not on its length. The second set of values has scattering in proportion to the density of states, which in doped crystals missed measurements by more, nearly always falling short, and sometimes had the wrong sign.", "The highest power factor is sought among the dopings of 10¹⁷ to 10²¹ per cm³ that give the coefficient the carriers' own sign, and leave the Fermi level within 0.5 eV of the gap.", "Doping only moves the Fermi level in the static crystal's bands, which is crude at 10²¹ per cm³. Phonon drag and polarons are left out, and whether the crystal can be so doped or so heated isn't calculated."], "caution": "Some of these results are doubtful; see the notes after them.", "structure": {"cell": {"a": 16.132, "b": 3.732, "c": 7.65, "beta": 105.49}, "sites": [["Sc", "4i", 0.1809, 0, 0.1175], ["Sc", "4i", 0.495, 0, 0.7297], ["Se", "2a", 0, 0, 0], ["S", "2c", 0, 0, 0.5], ["S", "4i", 0.3386, 0, 0.1343], ["S", "4i", 0.3379, 0, 0.674]], "relaxed_in": "r²SCAN", "starting_structure": "a calculated one from the Alexandria database"}, "values": {"net_doping_per_cm3": [1e+18, 1e+19, 1e+20, 1e+21], "seebeck_coefficient_microvolt_per_K": {"300 K": [492, 302, 157, 54], "600 K": [636, 440, 254, 103], "900 K": [363, 503, 315, 144]}, "seebeck_coefficient_with_scattering_by_density_of_states_microvolt_per_K": {"300 K": [388, 199, 60, 21], "600 K": [518, 322, 146, 40], "900 K": [-34, 387, 213, 71]}, "seebeck_coefficient_by_axis_microvolt_per_K": {"best conducting": {"300 K": [485, 294, 147, 50], "600 K": [623, 426, 242, 85], "900 K": [405, 483, 292, 176]}, "second": {"300 K": [500, 312, 175, 68], "600 K": [663, 467, 282, 128], "900 K": [287, 536, 349, 111]}, "third": {"300 K": [500, 310, 159, 35], "600 K": [625, 428, 240, 91], "900 K": [426, 490, 304, 143]}}, "conductivity_over_relaxation_time_1e18_per_ohm_m_s": {"300 K": [0.032, 0.32, 2.8, 21], "600 K": [0.025, 0.25, 2.4, 19], "900 K": [0.03, 0.21, 2.0, 17]}, "conductivity_over_relaxation_time_by_axis_1e18_per_ohm_m_s": {"best conducting": {"300 K": [0.053, 0.51, 4.3, 30], "600 K": [0.038, 0.38, 3.5, 26], "900 K": [0.038, 0.29, 2.8, 21]}, "second": {"300 K": [0.026, 0.25, 2.3, 23], "600 K": [0.023, 0.23, 2.3, 22], "900 K": [0.035, 0.22, 2.2, 21]}, "third": {"300 K": [0.019, 0.18, 1.7, 9.9], "600 K": [0.015, 0.14, 1.4, 9.0], "900 K": [0.017, 0.11, 1.1, 8.3]}}, "undoped_seebeck_coefficient_microvolt_per_K": {"600 K": -387, "900 K": -295}, "undoped_seebeck_coefficient_with_scattering_by_density_of_states_microvolt_per_K": {"600 K": -606, "900 K": -517}, "undoped_seebeck_coefficient_by_axis_microvolt_per_K": {"best conducting": {"600 K": -480, "900 K": -379}, "second": {"600 K": -564, "900 K": -392}, "third": {"600 K": 932, "900 K": 721}}, "undoped_conductivity_over_relaxation_time_1e18_per_ohm_m_s": {"600 K": 0.00073, "900 K": 0.029}, "undoped_conductivity_over_relaxation_time_by_axis_1e18_per_ohm_m_s": {"best conducting": {"600 K": 0.001, "900 K": 0.041}, "second": {"600 K": 0.00098, "900 K": 0.039}, "third": {"600 K": 0.0002, "900 K": 0.0071}}, "undoped_carriers_of_each_sign_per_cm3": {"600 K": 8200000000000000.0, "900 K": 3.5e+17}, "fermi_level_below_the_valence_band_top_eV": {"300 K": [-0.08, -0.01, 0.07, 0.22], "600 K": [-0.23, -0.11, 0.02, 0.2], "900 K": [-0.41, -0.24, -0.06, 0.17]}, "conductivity_mass_in_electron_masses": {"300 K": [0.87, 0.89, 1.0, 1.3], "600 K": [1.1, 1.1, 1.2, 1.5], "900 K": [1.4, 1.4, 1.4, 1.7]}, "seebeck_mass_in_electron_masses": {"300 K": [0.99, 1.0, 1.4, 1.8], "600 K": [1.5, 1.5, 1.6, 1.9], "900 K": [1.7, 1.7, 1.8, 1.9]}, "highest_power_factor_over_relaxation_time_1e10_W_per_m_K2_s": {"300 K": 8.9, "600 K": 22, "900 K": 35}, "doping_at_that_power_factor_per_cm3": {"300 K": 3e+20, "600 K": 5e+20, "900 K": 8e+20}, "seebeck_coefficient_at_that_power_factor_microvolt_per_K": {"300 K": 102, "600 K": 144, "900 K": 156}, "gap_of_these_bands_eV": 0.95}, "ground_state": {"method": "r²SCAN", "program": "dft", "energy_above_hull_meV_per_atom": 95, "magnetic_order": "none"}, "notes_on_the_results": {"notes": ["The bands are r²SCAN's, corrected by a fit to HSE06's own levels at 42 k-points. Near the edges the fit misses a point that is left out of it by about 2 meV, on average.", "The bands have a gap of 0.95 eV, against a gap of 0.41 eV in r²SCAN with spin–orbit coupling. HSE06 was made self-consistent on a thin k-mesh, which can widen a narrow gap by about 0.05 eV.", "Within 0.3 eV of their top, the valence bands have maxima at Γ (one valley), at the zone-boundary point k = (1, 0, −0.5) (one valley, 0.08 eV lower) and at Γ (one valley, 0.09 eV lower). Here k is in the reciprocal axes of the conventional cell. Valleys with a barrier of under 15 meV between them count as one.", "The undoped crystal's own electrons and holes change the coefficient by 10 μV/K or more up to 10¹⁸ per cm³ at 900 K, and the second set's often at heavier doping and lower temperature too. Those values hang on the gap, and on giving electrons and holes the same relaxation time.", "The undoped values hang on the gap, and the coefficient above all on the assumption that electrons and holes have the same relaxation time. At 600 K they hold only for a perfect crystal, since a real one's defects can outnumber so few carriers. At 300 K the gap is too wide for the sums to give them.", "The remaining notes are on the crystal's structure and ground state.", "In r²SCAN, a gap as narrow as this crystal's is often half the real one, or less."]}, "run_times": {"this_property": ["r²SCAN+SOC single point with band energies, 4 runs (10 atoms, 96 k-points): from 13 s (bands at 12 k-points) to 31 s (bands at 129 k-points) on 16 vCPUs (AMD EPYC), summing to 84 s.", "Gaussian-process model of a hybrid's correction to the bands, 3 runs: 1 to 2 s each on 4 vCPUs (AMD EPYC), summing to 4 s.", "HSE06+SOC single point with band energies, 2 runs (10 atoms, 30 k-points, light settings): 76 s (bands at 12 k-points) and 92 s (bands at 18 k-points) on 16 vCPUs (AMD EPYC).", "BoltzTraP2, band interpolation and Boltzmann transport (10 atoms, 6 bands, 266 irreducible k-points): 4 s on 4 vCPUs (AMD EPYC).", "BoltzTraP2, band interpolation and search for valleys (10 atoms, 6 bands, 266 irreducible k-points): 3 s on 4 vCPUs (AMD EPYC).", "Together these used 68 vCPU-minutes."]}}